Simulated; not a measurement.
{"formula": "Sr2Co2O5", "space_group": "Ima2", "property": "Bader charges", "method": {"name": "r²SCAN+U (U = 2.3 eV on Co), with Bader's analysis of the density", "program": "our DFT code", "known_error": "In our tests on over 100 crystals, our DFT code's and VASP's mean charges of an element differed by 0.01 e in the median, and by about 0.3 e at most, in perchlorates, where our DFT code's match a calculation with all the electrons."}, "notes": ["Sites are numbered by element in the order of the structure's list, and are given only where an element's atoms differ by 0.05 e or more.", "A Bader charge is not an oxidation state: in a salt it's usually smaller, and in an alloy it also counts how the atoms share the space.", "Our own script averages the atoms' charges, and gives any maximum of the density on a bond between two like atoms of a non-metal or metalloid to those atoms.", "Electrons between the atoms, as in an electride, count as an atom's unless the density has a maximum there.", "The remaining notes are on the crystal's structure and ground state.", "A real form can lie above another if it is made at high pressure or temperature. DFT can also misrank two forms, as r²SCAN puts rutile above anatase, and hcp Co above bcc.", "r²SCAN+U can choose the wrong magnetic order, or give one to a crystal that really has none."], "caution": "The crystal's structure or ground state is in some doubt; see the notes after the results.", "values": {"mean_charges_e": {"Sr": 1.61, "Co": 1.53, "O": -1.26}, "charges_of_unlike_sites_e": {"Co1": 1.5, "Co2": 1.55}, "mean_basin_volumes_Å3": {"Sr": 15.7, "Co": 9.4, "O": 13.6}}, "structure": {"cell": {"a": 16.097, "b": 5.471, "c": 5.367}, "sites": [["Sr", "8c", 0.1098, 0.0094, 0], ["Co", "4a", 0, 0, 0.4979], ["Co", "4b", 0.25, 0.5624, 0.0354], ["O", "4b", 0.25, 0.6185, 0.3901], ["O", "8c", 0.0043, 0.7486, 0.2494], ["O", "8c", 0.1436, 0.0311, 0.4878]], "relaxed_in": "r²SCAN+U (U = 2.3 eV on Co)", "starting_structure": "a measured one from the Crystallography Open Database"}, "ground_state": {"method": "r²SCAN+U", "program": "our DFT code", "energy_above_hull_meV_per_atom": 28, "magnetic_order": "ferrimagnetic", "kind_of_order_is_decided_in_this_method": false}, "notes_on_the_results": {"notes": ["The remaining notes are on the crystal's structure and ground state.", "Another structure of this formula, one from the Materials Project in space group Pnma, lies 26 meV per atom below the crystal.", "The magnetic order is undecided, since the lowest states are too close to rank with confidence.", "The crystal comes out as a metal with its U, which suits insulators: a U favours moments, and an order of charges or orbitals that would open a gap can be missed."]}, "run_times": {"this_property": ["Our DFT code, r²SCAN+U single point with Bader charges (18 atoms, 392 k-points, spin-polarised): 80 s on 16 vCPUs (AMD EPYC)."]}}